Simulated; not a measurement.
{"formula": "Pt3Cu3Zn2", "space_group": "Pmmm", "property": "relaxed structure and formation energy", "method": {"name": "r²SCAN", "program": "our DFT code", "known_error": "On alloys and other crystals with few anions or none in our tests, it missed measured formation enthalpies by 0.05 eV per atom and volumes by 1.5% on average. Its competing phases and elements may have used any of our builds. Put on one zero, their energies agreed within 0.13 meV per atom in nine of ten, but about one magnetic run in fifty ended in another state."}, "notes": ["A learned potential took the relaxation's first steps, and DFT finished it. No distortion of lower symmetry was looked for, except any that an order of spins or orbitals brings, so the crystal may be unstable against one.", "The values with spin–orbit coupling rest on a further run, with no atom moved. All the others leave it out. In our tests on six compounds, our DFT code and VASP differed by 0.01 eV per atom on average in the coupling's effect on the formation energy.", "The hull is built from a list of measured and predicted phases of these elements, in the same method. Most of those were relaxed by a learned potential and then loosely by DFT, which in a few left the potential's cell as it was.", "In our tests the cohesive energies of 22 transition metals missed by 0.4 eV per atom on average, and a compound carries its elements' errors in proportion.", "The states at the Fermi level are averaged over about 0.1 eV.", "A label such as Pt1 counts that element's sites, in the structure's order.", "The formation energy is relative to fcc Pt, fcc Cu and hcp Zn.", "Our list of phases has no other structure of this formula, so none was compared."], "values": {"formation_energy_eV_per_atom": -0.369, "energy_above_hull_meV_per_atom": 27, "cohesive_energy_eV_per_atom": 4.33, "band_gap_eV": 0.0, "states_at_fermi_level_per_eV_per_atom": 0.26, "unenhanced_sommerfeld_coefficient_mJ_per_K2_per_mol_of_atoms": 0.61, "density_g_per_cm3": 14.04, "volume_Å3_per_atom": 13.4, "magnetic_order": "none", "formation_energy_with_spin_orbit_eV_per_atom": -0.349, "band_gap_with_spin_orbit_eV": 0.0, "states_at_fermi_level_with_spin_orbit_per_eV_per_atom": 0.28, "dimensions_of_bonding": 3, "is_polar": false, "nearest_neighbours_Å": {"Cu–Cu": 2.59, "Pt–Zn": 2.61, "Pt–Cu": 2.62}, "neighbours": {"Pt1": "4 Zn at 2.63 Å, 4 Cu at 2.67 Å and 4 Pt at 2.75 Å [cuboctahedron]", "Pt2": "4 Zn at 2.61 Å and 8 Cu (4 at 2.62 and 4 at 2.75 Å) [cuboctahedron]", "Pt3": "4 Cu at 2.65 Å, 4 Zn at 2.65 Å and 4 Pt at 2.75 Å [cuboctahedron]", "Cu1": "4 Cu at 2.59 Å, 4 Zn at 2.64 Å and 4 Pt at 2.75 Å [cuboctahedron]", "Cu2": "2 Cu at 2.59 Å, 6 Pt (2 at 2.62, 2 at 2.65 and 2 at 2.67 Å) and 4 Zn at 2.75 Å [cuboctahedron]", "Zn": "6 Pt (2 at 2.61, 2 at 2.63 and 2 at 2.65 Å) and 6 Cu (2 at 2.64 and 4 at 2.75 Å) [cuboctahedron]"}, "shortest_distances_of_other_pairs_Å": {"Zn–Zn": 3.53}, "lowest_mixture_of_other_formulas": [{"formula": "Pt6CuZn5", "space_group": "Immm", "share_of_atoms": 0.5, "formation_energy_eV_per_atom": -0.568, "structure_is_from": "Alexandria"}, {"formula": "Pt2Cu5Zn", "space_group": "Pbam", "share_of_atoms": 0.333, "formation_energy_eV_per_atom": -0.257, "structure_is_from": "OQMD"}, {"formula": "PtCu3", "space_group": "Pm-3m", "share_of_atoms": 0.167, "formation_energy_eV_per_atom": -0.158, "structure_is_from": "the Materials Project"}], "energy_above_that_mixture_meV_per_atom": 27}, "structure": {"cell": {"a": 3.846, "b": 3.923, "c": 7.107}, "sites": [["Pt", "1a", 0, 0, 0], ["Pt", "1c", 0, 0, 0.5], ["Pt", "1f", 0.5, 0.5, 0], ["Cu", "1h", 0.5, 0.5, 0.5], ["Cu", "2r", 0, 0.5, 0.2556], ["Zn", "2s", 0.5, 0, 0.2516]], "relaxed_in": "r²SCAN", "before_relaxation": {"source": "a calculated one from the Alexandria database", "space_group": "Pmmm", "cell": {"a": 3.889, "b": 3.962, "c": 7.204}, "sites": [["Pt", "1a", 0, 0, 0], ["Pt", "1c", 0, 0, 0.5], ["Pt", "1f", 0.5, 0.5, 0], ["Cu", "1h", 0.5, 0.5, 0.5], ["Cu", "2r", 0, 0.5, 0.2552], ["Zn", "2s", 0.5, 0, 0.2517]]}}, "notes_on_the_results": {"notes": ["The relaxed crystal is itself among the listed phases, one from Alexandria.", "No lower state came from starting with parallel spins."]}, "run_times": {"relaxation_and_ground_state": ["The learned potential PET-MAD, first guess at the structure, which DFT may not use (8 atoms): 15 s on 4 vCPUs (AMD EPYC).", "Our DFT code, r²SCAN single point, 5 runs (8 atoms): from 9 s (294 k-points, light settings) to 21 s (810 k-points) on 4 vCPUs (AMD EPYC), summing to 70 s.", "Our DFT code, r²SCAN relaxation, 2 runs (8 atoms): 9 s (336 k-points, 6 steps) and 14 s (810 k-points, 5 steps) on 16 vCPUs (AMD EPYC).", "Our DFT code, r²SCAN single point with band energies (8 atoms, 392 k-points, bands at 366 k-points): 10 s on 16 vCPUs (AMD EPYC).", "Our DFT code, r²SCAN single point with density of states (8 atoms, 160 k-points, 1,280-point k-mesh for the density of states): 24 s on 4 vCPUs (AMD EPYC).", "Our DFT code, r²SCAN+SOC single point with density of states (8 atoms, 160 k-points, 1,280-point k-mesh for the density of states): 28 s on 16 vCPUs (AMD EPYC).", "Together these used 24 vCPU-minutes."]}}